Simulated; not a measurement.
{"formula": "V5Ge3", "space_group": "P6_3/mcm", "property": "phonon-limited electrical resistivity", "method": {"name": "An attempt at harmonic phonons and their coupling to the electrons by linear response in r²SCAN, without spin–orbit coupling", "program": "dft", "known_error": "In our tests, several metals that have been made had an imaginary phonon in PBEsol, and of the 48 that didn't, three had one in r²SCAN."}, "notes": ["The run wasn't on the structure given, but on the one to which it relaxes again in r²SCAN without moments.", "The remaining notes are on the crystal's structure and ground state.", "A real form can lie above another if it is made at high pressure or temperature. DFT can also misrank two forms, as r²SCAN puts rutile above anatase, and hcp Co above bcc.", "r²SCAN can give a metal moments that are too large, or that the real one lacks, and can choose the wrong order."], "caution": "The crystal's structure or ground state is in some doubt; see the notes after the results.", "values": {"resistivity_300K_microohm_cm": null}, "structure": {"cell": {"a": 7.296, "c": 4.973}, "sites": [["V", "4d", "1/3", "2/3", 0], ["V", "6g", 0.2503, 0, 0.25], ["Ge", "6g", 0.6103, 0, 0.25]], "relaxed_in": "r²SCAN", "starting_structure": "a calculated one from the Materials Project"}, "ground_state": {"method": "r²SCAN", "program": "dft", "energy_above_hull_meV_per_atom": 39, "magnetic_order": "ferrimagnetic"}, "notes_on_the_results": {"notes": ["No value is given. The ground state has moments, which a run in PBEsol didn't keep, and this calculation is of the crystal without them.", "In r²SCAN it has an imaginary harmonic phonon, of 17.2i meV at Γ. The crystal may distort, or be held by its atoms' own motion, or the functional may be wrong. In that phonon, V has 90% of the atoms' mean square displacement. That displacement is 99% in the plane of a and b. Of the mean square motion between V and its nearest neighbours (Ge and V), 15% is along the bonds and the rest across them.", "The remaining notes are on the crystal's structure and ground state.", "The crystal lies 39 meV per atom above another structure of this formula, one from the Materials Project in space group I4/mcm.", "A non-collinear magnetic order, of which none was calculated, is likely to be lower.", "In its magnetic order, a distortion strains the crystal by up to 0.6% and shifts atoms by up to 0.03 Å, which is averaged out in the structure that is given."]}, "run_times": {"this_property": ["r²SCAN single point, 2 runs (16 atoms): 10 s (80 k-points) and 27 s (490 k-points) on 4 vCPUs (AMD EPYC).", "r²SCAN relaxation (16 atoms, 200 k-points, 7 steps): 12 s on 16 vCPUs (AMD EPYC).", "r²SCAN DFPT electron–phonon coupling with its ground state, Boltzmann resistivity and Eliashberg equations, stopped early after an imaginary phonon (16 atoms, 96 k-points, 12-point q-mesh): 5.2 min on 60 vCPUs (Intel Xeon).", "Together these used 5.3 vCPU-hours."]}}